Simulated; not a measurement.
{"material": "amorphous Al₅₂Hf₃₂Si₁₆ oxynitride with 10% N", "family": "amorphous high-κ oxides", "design": {"base": "Al", "second": "Hf", "second_percent": 32, "third": "Si", "third_percent": 16, "fourth": null, "fourth_percent": 0, "nitrogen": 10}, "nominal_atomic_percent": {"Al": 19.57, "Hf": 12.04, "N": 6.24, "O": 56.13, "Si": 6.02}, "method": "One cell of this glass, which learned potentials quenched from the melt and DFT then relaxed. One cell's values scatter about the glass's. Springs kept the hot anions from pairing. So fast a quench leaves more disorder than a real glass has, and the composition may really crystallise or unmix. VASP then calculated the cells in r²SCAN+rVV10 at one k-point, without spin. A cell counts as relaxed if no force is over 0.15 eV/Å. A learned potential proposes how the ions follow a strain or a field, and directions in which it slides are pinned. That can leave one cell's modulus a fifth too high. The moduli are Voigt's averages, an upper bound. Neighbours are counted within 1.32 times the cation's usual distance to its three nearest anions, and their means are over the cations. The mean bond length averages each kind of bond's median. The formation energy is from the elements' crystals and molecules, whose runs had their own cutoff and k-meshes, with no correction. The electrons' responses are plain r²SCAN's. The spectrum is of independent electrons on a finer mesh, with the empty bands raised by HSE06's shift. Tauc's line is fitted where α is 30,000 to 200,000 per cm, and no gap is given where it ends well below the cells' lowest transitions. The index is at 633 nm, from ε∞ in a finite field, with that spectrum's dispersion.", "check_against_measurements": {"summary": "Against measurements on dense films and bulk glasses of oxides and oxynitrides, this method's mean error, and its root-mean-square error in a change, were: density 1% low and 5% (45 cases); Young's modulus 18% low and 21% (29 cases); index 1% high and 3% (34 cases); dielectric constant κ 3% low and 37% (76 cases); Tauc gap 13% low and 23% (31 cases, and 1 with no value). Over amorphous materials of all sorts, they were 1% high and 2% for 50 bond lengths, and 1% high and 13% for 53 coordination numbers. No formation energy or thermal conductivity was compared.", "properties": {"density": {"bar": "met", "least_change_taken_as_resolved": "12%"}, "Young's modulus": {"bar": "missed, with an error in a change of 21% (23% among films), against a bar of 11% and 64% for predicting no change", "least_change_taken_as_resolved": "26%"}, "refractive index": {"bar": "missed, with an error in a change of 4.1% among films, against a bar of 3.5% and 19% for predicting no change", "least_change_taken_as_resolved": "7%"}, "dielectric constant κ": {"bar": "missed, with an error in a change of 37% (45% among films), against a bar of 15% and 90% for predicting no change", "least_change_taken_as_resolved": "57%"}, "Tauc gap": {"bar": "missed, with an error in a change of 23%, against a bar of 9% and 39% for predicting no change", "least_change_taken_as_resolved": "26%"}, "mean bond length": {"bar": "missed, with an error in a change of 2.7% among films, against a bar of 2% and 22% for predicting no change", "least_change_taken_as_resolved": "4%"}, "mean coordination number": {"bar": "missed, with an error in a change of 13% (15% among films), against a bar of 10% and 69% for predicting no change", "least_change_taken_as_resolved": "17%"}}}, "atoms_in_the_cell": {"Al": 18, "Hf": 12, "N": 6, "O": 54, "Si": 6}, "density_g_per_cm3": 5.735, "youngs_modulus_gpa": 142.531, "mean_coordination": 4.972, "mean_bond_length_angstrom": 1.921, "formation_energy_ev_per_atom": -3.123, "bulk_modulus_gpa": 119.823, "shear_modulus_gpa": 54.746, "failures": [], "structure_from_the_learned_potential": {"cubic_cell_side_angstrom": 10.284, "positions_angstrom": {"Al": [[8.241, 0.358, 8.994], [7.903, 8.414, 3.706], [5.366, 2.237, 2.61], [5.671, 1.875, 10.009], [7.779, 1.069, 1.978], [6.703, 7.174, 1.249], [5.242, 5.425, 8.143], [9.195, 9.089, 0.943], [0.92, 0.111, 9.903], [9.254, 5.916, 0.457], [6.436, 2.363, 7.194], [9.124, 1.082, 6.257], [3.358, 3.682, 8.589], [6.412, 0.651, 5.082], [0.109, 0.391, 3.074], [2.686, 5.865, 9.799], [7.187, 4.224, 0.965], [3.075, 0.033, 4.241]], "Hf": [[3.531, 0.7, 7.512], [8.162, 5.315, 7.918], [4.277, 4.845, 1.561], [1.55, 2.638, 5.35], [0.523, 7.648, 8.131], [7.335, 8.373, 7.003], [6.552, 5.181, 4.027], [4.691, 9.373, 1.906], [9.655, 6.039, 5.034], [0.533, 2.805, 8.636], [1.892, 7.926, 2.189], [2.482, 2.104, 1.803]], "N": [[6.681, 2.459, 1.17], [1.553, 9.325, 3.784], [6.195, 5.55, 1.937], [4.376, 4.95, 9.707], [0.01, 4.312, 3.758], [3.94, 0.845, 2.79]], "O": [[0.005, 2.358, 6.575], [9.985, 0.32, 4.929], [3.823, 7.816, 3.113], [5.311, 0.142, 0.156], [8.898, 7.18, 6.964], [0.973, 5.885, 6.521], [2.964, 6.342, 1.211], [8.119, 0.133, 0.499], [7.682, 3.601, 3.543], [8.07, 6.572, 3.728], [8.774, 9.692, 2.747], [2.236, 7.184, 8.836], [8.594, 10.051, 7.293], [0.469, 6.131, 1.48], [7.594, 1.807, 5.884], [8.156, 5.021, 5.824], [3.156, 7.013, 5.64], [9.605, 8.09, 4.636], [5.573, 6.766, 4.875], [5.257, 1.351, 6.265], [9.31, 1.884, 2.535], [5.436, 7.933, 0.199], [8.456, 7.462, 1.005], [2.327, 2.668, 7.462], [5.006, 3.806, 3.421], [1.44, 6.437, 3.694], [9.771, 6.165, 9.083], [6.938, 1.574, 8.708], [6.468, 8.441, 2.526], [1.5, 1.797, 0.168], [10.13, 8.879, 9.608], [2.549, 4.305, 5.152], [4.356, 9.302, 5.037], [1.828, 4.314, 9.384], [2.146, 0.011, 8.646], [1.373, 1.743, 3.47], [4.421, 2.2, 8.733], [0.982, 8.837, 6.558], [0.533, 9.856, 1.413], [4.783, 9.383, 8.04], [6.316, 4.089, 7.586], [7.141, 9.078, 8.919], [2.243, 4.119, 2.226], [7.114, 9.262, 5.167], [9.134, 3.708, 8.46], [9.867, 1.114, 9.103], [2.977, 9.078, 1.03], [2.628, 0.96, 5.66], [3.646, 5.082, 7.292], [6.372, 6.709, 7.736], [6.53, 1.01, 3.346], [8.953, 4.282, 1.398], [7.529, 5.383, 9.948], [4.219, 2.806, 1.093]], "Si": [[2.56, 5.6, 6.127], [5.583, 9.145, 9.405], [4.275, 7.702, 4.709], [9.118, 3.496, 2.87], [1.085, 5.185, 2.732], [0.497, 9.123, 5.086]]}}, "structure_relaxed_by_dft": {"cubic_cell_side_angstrom": 10.273, "positions_angstrom": {"Al": [[8.21, 0.355, 8.987], [7.901, 8.395, 3.698], [5.358, 2.234, 2.605], [5.639, 1.879, 10.008], [7.765, 1.049, 1.969], [6.7, 7.156, 1.243], [5.241, 5.426, 8.142], [9.181, 9.065, 0.943], [0.895, 0.121, 9.888], [9.253, 5.891, 0.456], [6.433, 2.361, 7.182], [9.119, 1.074, 6.251], [3.355, 3.684, 8.574], [6.386, 0.634, 5.076], [0.114, 0.391, 3.06], [2.685, 5.858, 9.798], [7.187, 4.204, 0.976], [3.069, 0.059, 4.23]], "Hf": [[3.509, 0.716, 7.492], [8.163, 5.307, 7.911], [4.287, 4.845, 1.565], [1.532, 2.662, 5.332], [0.529, 7.642, 8.121], [7.345, 8.361, 6.986], [6.558, 5.154, 4.056], [4.701, 9.362, 1.918], [9.655, 6.054, 5.03], [0.543, 2.794, 8.626], [1.891, 7.916, 2.173], [2.479, 2.111, 1.794]], "N": [[6.679, 2.446, 1.173], [1.562, 9.321, 3.771], [6.205, 5.535, 1.946], [4.374, 4.949, 9.7], [0.026, 4.275, 3.772], [3.938, 0.861, 2.783]], "O": [[0.008, 2.347, 6.569], [9.975, 0.324, 4.914], [3.812, 7.799, 3.112], [5.294, 0.141, 0.161], [8.906, 7.157, 6.949], [0.98, 5.893, 6.527], [2.969, 6.337, 1.219], [8.098, 0.114, 0.495], [7.678, 3.587, 3.535], [8.066, 6.558, 3.732], [8.766, 9.67, 2.736], [2.238, 7.188, 8.846], [8.592, 10.028, 7.286], [0.476, 6.112, 1.486], [7.582, 1.788, 5.878], [8.153, 5.006, 5.81], [3.153, 7.031, 5.637], [9.594, 8.092, 4.633], [5.575, 6.765, 4.871], [5.244, 1.351, 6.264], [9.3, 1.864, 2.524], [5.43, 7.921, 0.204], [8.453, 7.437, 1.003], [2.325, 2.695, 7.429], [5.01, 3.803, 3.429], [1.403, 6.439, 3.713], [9.768, 6.158, 9.072], [6.907, 1.568, 8.698], [6.468, 8.42, 2.524], [1.475, 1.803, 0.17], [10.101, 8.872, 9.589], [2.554, 4.325, 5.139], [4.376, 9.317, 5.003], [1.827, 4.312, 9.378], [2.108, 0.046, 8.626], [1.379, 1.739, 3.452], [4.388, 2.193, 8.736], [0.988, 8.831, 6.549], [0.534, 9.839, 1.404], [4.734, 9.376, 8.035], [6.304, 4.085, 7.571], [7.108, 9.073, 8.892], [2.257, 4.116, 2.244], [7.111, 9.241, 5.157], [9.132, 3.699, 8.441], [9.828, 1.119, 9.097], [2.984, 9.074, 1.031], [2.615, 0.98, 5.642], [3.646, 5.096, 7.291], [6.375, 6.707, 7.727], [6.518, 0.99, 3.337], [8.959, 4.266, 1.4], [7.527, 5.355, 9.939], [4.223, 2.807, 1.081]], "Si": [[2.566, 5.612, 6.128], [5.549, 9.135, 9.391], [4.278, 7.707, 4.703], [9.118, 3.473, 2.871], [1.091, 5.17, 2.75], [0.509, 9.12, 5.074]]}}, "run_times": ["melt and quench on the learned potential PET-MAD-S 1.6 (with VASP's single points, to correct its pressure), 6 runs (96 to 101 atoms): 3,184 to 3,463 s each on 4 vCPUs (Intel Xeon).", "r²SCAN+rVV10 relaxation in VASP, 6 runs (96 to 101 atoms): 200 to 628 s each on 16 vCPUs (AMD EPYC, Intel Xeon).", "r²SCAN response to a field in VASP, 4 runs (98 to 101 atoms): 1,032 to 1,999 s each on 16 vCPUs (AMD EPYC, Intel Xeon).", "r²SCAN+rVV10 force constants in VASP, 4 runs (98 to 101 atoms): 421 to 683 s each on 16 vCPUs (AMD EPYC, Intel Xeon).", "r²SCAN+rVV10 elastic constants in VASP, 6 runs (96 to 101 atoms): 675 to 1,085 s each on 16 vCPUs (AMD EPYC, Intel Xeon).", "HSE06 levels in VASP, 4 runs (98 to 101 atoms): 110 to 187 s each on 16 vCPUs (AMD EPYC, Intel Xeon).", "r²SCAN optical spectrum in VASP, 4 runs (98 to 101 atoms): 332 to 630 s each on 16 vCPUs (AMD EPYC, Intel Xeon)."]}